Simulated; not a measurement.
{"series": "Selective deposition: SiH₂(NEt₂)₂ [bis(diethylamino)silane], with no inhibitor, on two surfaces. The first is each member in turn, and the second is amorphous SiO₂ with 4.1 OH per nm²", "what_changes": "the first surface", "about": "These values are gathered from the members' own records, and the series may have further members that aren't given here. A pair of members is compared in the methods that have both. The methods disagree on it if two put it in opposite orders, each by more than any stated margin, and it's otherwise too close to tell if one is within that margin. Signs are counted likewise. A percentage is null where the mean size is within the margin. Agreement between methods doesn't show that they're right.", "quantities": [{"quantity": "log₁₀ of the precursor's uptake on the first surface over that on the second, at 250 °C", "methods_and_checks": ["Plane-wave PAW DFT, on periodic slabs. Learned potentials quenched any glass and proposed the poses and paths, and r²SCAN+rVV10 refined the lowest, so it gives the structures, bond lengths and charges. The other functionals' energies are single points on those structures, with hybrids only where the slab has a gap. A lower pose or path may exist, and only a few sorts of first reaction were searched. Rates are by transition-state theory, with the precursor at 10 Pa, and some vibrations only estimated. They can't exceed the collisions, so methods that reach that limit agree whatever their barriers. The precursor's uptake is how often an empty site gains it for at least a second. Where the bound molecule stays that long, every collision is assumed to count, less any that a calculated saddle before that state turns back. Otherwise it's the collisions times the chance of its likeliest reaction that leaves its central atom there. It has a range where a product can fall back or carry that atom off, or where the whole molecule, if it ignored its neighbours, would fill most sites but leaves within a second, as the further step that uses that state up takes a second or no time. Where r²SCAN+rVV10 has a by-product leave within that second, its calculated exit is the further step, and gives no range. A method that gives a member such a range has no value for it, so the tallies leave it out, and can overstate the agreement. An H that splits off on a metal is assumed not to return. rev-vdW-DF2 and optB88-vdW are close kin, so their agreement shows little. A star marks what is bound to the surface, and ·H a molecule or ligand that has taken up a hydrogen. This method's transition states missed our check against measurements: r²SCAN+rVV10 put 18 of 19, mostly of small molecules on silicon and metals, lower against the gas than experiments do, and was off by 0.38 eV on average (76% of their mean size, or 3.7 decades in a rate at 250 °C), and rev-vdW-DF2 by 0.30 eV (59%). A second check judged r²SCAN+rVV10's mean errors by pass marks that we fixed beforehand. Its measurements are mostly of small molecules, and its desorptions mostly of weakly bound ones, near 200 K. The 55 free-energy barriers to desorption from metals were 22% off, mostly too high, which passes, but is no better than guessing one value for all (rev-vdW-DF2 was 30% off, mostly too low, and misses). Without Au and Ag r²SCAN+rVV10's error is 32%, which would miss. The 31 on bare oxides and graphite were 18% off, which passes (rev-vdW-DF2 was 29% off, and misses). The 20 prefactors of desorption were 1.5 decades off, mostly too high, which only just passes, but is no better than guessing one value for all. The 16 free-energy barriers to a first reaction on metals were 26% off, mostly too low, which misses (rev-vdW-DF2 was 26% off, mostly too low, and misses). The 14 free-energy barriers to a layer's decomposition on metals were 51% off, mostly too high, which misses, and is no better than guessing one value for all (rev-vdW-DF2 was 50% off, and misses). The worst was four times too high, in a perfect layer that left its fragments no free site, and 3 more layers gave no value. The 10 chances that a precursor reacts at a collision were 4.2 decades off, too high in 8, which misses, and is no better than guessing one value for all (rev-vdW-DF2 was 4.0 decades off, too high in 8, and misses). About half of those references are our estimates from the dose that saturates a face, whereas the calculation is for its best site. The 12 chances that H₂ or CH₄ reacts at a collision with a metal were 1.6 decades off, too high in 12, which passes (rev-vdW-DF2 was 1.0 decades off, too high in 10, and passes). The 43 full layers' densities were 27% off, which misses. On metals the outcome was right for 42 of 43 molecules that react on heating, and 18 of 27 that leave whole, which misses. Another 5 of its slowest cases hadn't ended. No rate was checked for a precursor of Mo, Ru or Hf, on a native oxide, or for any precursor on a layer. Such calculations failed our test of whether they predict a measured selectivity. A kinetic rule, which we fixed beforehand, turned their energies into a call of growth on one surface, on the other, or with no selectivity. It was right for 22 of 50 published cases (44%), where always saying “no selectivity” is right for 25. Of the 25 selective cases it got 6 and had 3 backwards, and it called 9 of the other 25 selective. Where all the functionals agreed it was right for 19 of 38. On 24 further cases it got 11, as does that same guess. This tests the slabs, the energies and that rule together, and says nothing of any one energy's accuracy. The simpler comparisons of rates that are given here weren't tested themselves, and neither they nor the methods' agreement should be read as a forecast of whether or where a film grows. Each surface is one small, ideal patch, which is taken to stay as it is. A rate is that of the most reactive site that was found, however scarce, so a face with few such sites can seem as reactive as one with many. Steps, grain boundaries, dirt, later reactions, the precursor's decomposition in the gas and the growth of nuclei are left out, so a ratio of first steps' rates isn't a film's selectivity."], "members": [{"member": "bare Cu(111)", "note": "By r²SCAN+rVV10, on Cu(111) the precursor is taken up by reacting (SiH₂(NEt₂)₂ → SiH(NEt₂)₂* + H*), at about 10^4 s⁻¹. On Cu(111) that holds only if the H that it loses doesn't return. On SiO₂ the precursor is taken up by reacting (O–H* + SiH₂(NEt₂)₂ → O–SiH₂(NEt₂)* + HNEt₂), at very roughly 10^4 s⁻¹. On SiO₂ the top is approximate, so the rate is rough. On SiO₂ part of that reaction's way has no calculated top, so the rate may be too high. Its calculated uptake is within tenfold on the two by all 3 methods. It's over 1 s⁻¹ on both by all 3 methods. Its reaction on Cu(111) has these doubts. Its reaction energy is that of a lower form of the product, to which no way was calculated. Its reaction on SiO₂ has these doubts. Its top is a saddle that a separate search of ours found, and wasn't converged again here. ", "r²SCAN+rVV10": 0.3, "rev-vdW-DF2": 0.7, "optB88-vdW": 0.0}, {"member": "bare Mo(110)", "note": "By r²SCAN+rVV10, on Mo(110) the precursor binds by 3.6 eV and stays, and is assumed to be taken up at every collision, which is an upper limit, as any barrier on its way in is left out. On SiO₂ the precursor is taken up by reacting (O–H* + SiH₂(NEt₂)₂ → O–SiH₂(NEt₂)* + HNEt₂), at very roughly 10^4 s⁻¹. On SiO₂ the top is approximate, so the rate is rough. On SiO₂ part of that reaction's way has no calculated top, so the rate may be too high. Its calculated uptake is within tenfold on the two by all 3 methods. It's over 1 s⁻¹ on both by all 3 methods. Its binding on Mo(110) has these doubts. The bound molecule comes within 2.4 Å of its periodic image, so its energy includes that contact. Its reaction on SiO₂ has these doubts. Its top is a saddle that a separate search of ours found, and wasn't converged again here. ", "r²SCAN+rVV10": 0.3, "rev-vdW-DF2": 0.7, "optB88-vdW": 0.0}, {"member": "bare Ru(0001)", "note": "By r²SCAN+rVV10, on Ru(0001) the precursor is taken up by reacting (SiH₂(NEt₂)₂ → SiH(NEt₂)₂* + H*), at about 10^4 s⁻¹. On Ru(0001) DFT didn't search for a barrier on the way to that path's start, so the rate may be too high. On SiO₂ the precursor is taken up by reacting (O–H* + SiH₂(NEt₂)₂ → O–SiH₂(NEt₂)* + HNEt₂), at very roughly 10^4 s⁻¹. On SiO₂ the top is approximate, so the rate is rough. On SiO₂ part of that reaction's way has no calculated top, so the rate may be too high. Its calculated uptake is within tenfold on the two by all 3 methods. It's over 1 s⁻¹ on both by all 3 methods. Its binding on Ru(0001) has these doubts. One of its paths starts from a minimum at about -4.3 eV in r²SCAN+rVV10, which lies below the bound molecule but wasn't counted as whole. A molecule that settles there is held more firmly, and may face higher barriers, than is given. Its reaction on SiO₂ has these doubts. Its top is a saddle that a separate search of ours found, and wasn't converged again here. ", "r²SCAN+rVV10": 0.3, "rev-vdW-DF2": 0.7, "optB88-vdW": 0.0}, {"member": "bare W(110)", "note": "By r²SCAN+rVV10, on W(110) the precursor binds by 4.1 eV and stays, and is assumed to be taken up at every collision, which is an upper limit, as any barrier on its way in is left out. On SiO₂ the precursor is taken up by reacting (O–H* + SiH₂(NEt₂)₂ → O–SiH₂(NEt₂)* + HNEt₂), at very roughly 10^4 s⁻¹. On SiO₂ the top is approximate, so the rate is rough. On SiO₂ part of that reaction's way has no calculated top, so the rate may be too high. Its calculated uptake is within tenfold on the two by all 3 methods. It's over 1 s⁻¹ on both by all 3 methods. Its binding on W(110) has these doubts. The bound molecule comes within 2.5 Å of its periodic image, so its energy includes that contact. Its reaction on SiO₂ has these doubts. Its top is a saddle that a separate search of ours found, and wasn't converged again here. ", "r²SCAN+rVV10": 0.3, "rev-vdW-DF2": 0.7, "optB88-vdW": 0.0}], "agreement": {"margin": 1.0, "all methods": {"on_each_member's_sign": {"agree": 0, "disagree": 0, "too_close_to_tell": 4}, "on_each_pair's_order": {"agree": 0, "disagree": 0, "too_close_to_tell": 6}}, "rev-vdW-DF2 against r²SCAN+rVV10": {"on_each_member's_sign": {"agree": 0, "disagree": 0, "too_close_to_tell": 4}, "on_each_pair's_order": {"agree": 0, "disagree": 0, "too_close_to_tell": 6}, "mean_difference": 0.4, "mean_absolute_difference_as_percent_of_the_mean_size": null, "mean_absolute_difference_in_changes_between_members_as_percent_of_their_mean_size": null}, "optB88-vdW against r²SCAN+rVV10": {"on_each_member's_sign": {"agree": 0, "disagree": 0, "too_close_to_tell": 4}, "on_each_pair's_order": {"agree": 0, "disagree": 0, "too_close_to_tell": 6}, "mean_difference": -0.3, "mean_absolute_difference_as_percent_of_the_mean_size": null, "mean_absolute_difference_in_changes_between_members_as_percent_of_their_mean_size": null}}}, {"quantity": "the precursor's binding energy on the first clean surface less that on the second, in eV, which is negative where the first binds it more strongly", "methods_and_checks": ["Plane-wave PAW DFT, on periodic slabs. Learned potentials quenched any glass and proposed the poses and paths, and r²SCAN+rVV10 refined the lowest, so it gives the structures, bond lengths and charges. The other functionals' energies are single points on those structures, with hybrids only where the slab has a gap. A lower pose or path may exist, and only a few sorts of first reaction were searched. This method's transition states missed our check against measurements: r²SCAN+rVV10 put 18 of 19, mostly of small molecules on silicon and metals, lower against the gas than experiments do, and was off by 0.38 eV on average (76% of their mean size, or 3.7 decades in a rate at 250 °C), and rev-vdW-DF2 by 0.30 eV (59%). A second check judged r²SCAN+rVV10's mean errors by pass marks that we fixed beforehand. Its measurements are mostly of small molecules, and its desorptions mostly of weakly bound ones, near 200 K. The 55 free-energy barriers to desorption from metals were 22% off, mostly too high, which passes, but is no better than guessing one value for all (rev-vdW-DF2 was 30% off, mostly too low, and misses). Without Au and Ag r²SCAN+rVV10's error is 32%, which would miss. The 31 on bare oxides and graphite were 18% off, which passes (rev-vdW-DF2 was 29% off, and misses). The 20 prefactors of desorption were 1.5 decades off, mostly too high, which only just passes, but is no better than guessing one value for all. The 16 free-energy barriers to a first reaction on metals were 26% off, mostly too low, which misses (rev-vdW-DF2 was 26% off, mostly too low, and misses). The 14 free-energy barriers to a layer's decomposition on metals were 51% off, mostly too high, which misses, and is no better than guessing one value for all (rev-vdW-DF2 was 50% off, and misses). The worst was four times too high, in a perfect layer that left its fragments no free site, and 3 more layers gave no value. The 10 chances that a precursor reacts at a collision were 4.2 decades off, too high in 8, which misses, and is no better than guessing one value for all (rev-vdW-DF2 was 4.0 decades off, too high in 8, and misses). About half of those references are our estimates from the dose that saturates a face, whereas the calculation is for its best site. The 12 chances that H₂ or CH₄ reacts at a collision with a metal were 1.6 decades off, too high in 12, which passes (rev-vdW-DF2 was 1.0 decades off, too high in 10, and passes). The 43 full layers' densities were 27% off, which misses. On metals the outcome was right for 42 of 43 molecules that react on heating, and 18 of 27 that leave whole, which misses. Another 5 of its slowest cases hadn't ended. No rate was checked for a precursor of Mo, Ru or Hf, on a native oxide, or for any precursor on a layer. These are calculated steps on ideal slabs, and no forecast of whether or where a film grows, even where the methods agree. A rule that we built on such steps called 22 of 50 published cases of selective deposition rightly (44%), where always saying “no selectivity” gets 25."], "members": [{"member": "bare Cu(111)", "r²SCAN+rVV10": -0.62, "rev-vdW-DF2": -0.09, "optB88-vdW": 0.26}, {"member": "bare Mo(110)", "note": "Its binding on Mo(110) has these doubts. The bound molecule comes within 2.4 Å of its periodic image, so its energy includes that contact.", "r²SCAN+rVV10": -2.48, "rev-vdW-DF2": -2.13, "optB88-vdW": -1.74}, {"member": "bare Ru(0001)", "note": "Its binding on Ru(0001) has these doubts. One of its paths starts from a minimum at about -4.3 eV in r²SCAN+rVV10, which lies below the bound molecule but wasn't counted as whole. A molecule that settles there is held more firmly, and may face higher barriers, than is given. The whole molecule has no bond to the face, but it also reacts there with no barrier, so this binding understates its affinity.", "r²SCAN+rVV10": -0.41, "rev-vdW-DF2": -0.1, "optB88-vdW": 0.1}, {"member": "bare W(110)", "note": "Its binding on W(110) has these doubts. The bound molecule comes within 2.5 Å of its periodic image, so its energy includes that contact.", "r²SCAN+rVV10": -2.9, "rev-vdW-DF2": -2.39, "optB88-vdW": -1.94}], "agreement": {"margin": 0.05, "all methods": {"on_each_member's_sign": {"agree": 2, "disagree": 2}, "on_each_pair's_order": {"agree": 5, "disagree": 1}}, "rev-vdW-DF2 against r²SCAN+rVV10": {"on_each_member's_sign": {"agree": 4, "disagree": 0}, "on_each_pair's_order": {"agree": 5, "disagree": 0, "too_close_to_tell": 1}, "mean_difference": 0.425, "mean_absolute_difference_as_percent_of_the_mean_size": 26.5, "mean_absolute_difference_in_changes_between_members_as_percent_of_their_mean_size": 8.8}, "optB88-vdW against r²SCAN+rVV10": {"on_each_member's_sign": {"agree": 2, "disagree": 2}, "on_each_pair's_order": {"agree": 5, "disagree": 1}, "mean_difference": 0.772, "mean_absolute_difference_as_percent_of_the_mean_size": 48.2, "mean_absolute_difference_in_changes_between_members_as_percent_of_their_mean_size": 16.0}}}]}